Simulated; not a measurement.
{"fragment": "MoF", "formula": "MoF", "covered_by": "C*, 10 in the cell, or 8.9 a nm²", "face": "Mo(110)", "about": "Part of a network of reactions for the thermal atomic layer deposition of Mo on itself. The slab was cut from the crystal at rev-vdW-DF2's lattice (a = 3.149 Å), and is 6.7 Å thick, with its lowest 50% of atoms held. In rev-vdW-DF2's tests of this slab with Cl, CO and an adatom, a finer k-mesh than the energies' moved an energy of adsorption by up to 0.03 eV (1.5%), a wider cell (where the site was the same) by 0.02 eV (0.8%), and more held layers by 0.02 eV (0.9%), where the percentages are of those energies' mean size. ", "method": "Plane-wave PAW DFT in our DFT code. rev-vdW-DF2 made the structures and vibrations, from starts that learned potentials proposed, and r²SCAN+rVV10, optB88-vdW and RPBE are single points on those structures. optB88-vdW is close kin to rev-vdW-DF2, so their agreement shows little. RPBE has no dispersion, so it binds large fragments too weakly, to the slab and to each other. A star marks what is adsorbed. Energies are electronic, with no zero-point energy unless they say so. PET-MAD ran with D3 dispersion. The slab is Mo64, with its lowest 32 atoms held, in a cell of 1.12 nm² by 25 Å, with a dipole correction. Its k-mesh is 2×2 shifted for structures and 3×3 for energies, which are extrapolated from a Gaussian smearing of 0.2 eV. Each energy had a search for lower electronic states. rev-vdW-DF2's also tested for a magnet, and the other methods have spin only where it found one. In a bond or a structure the slab's atoms are marked (s) and the layer's (l), and z is from the slab's highest atom under the layer alone. Atoms count as bonded within 1.22 times the sum of their covalent radii plus 0.1 Å, and hollows of different stacking aren't told apart. Wavenumbers are with the slab held still, so by the reduced mass the stretch of a bond to one of its atoms is too low, by up to about half where that atom is much the lighter. The layer is held still too, so the stretch of a heavy atom's bond to one of its light atoms can be several times too low. The layer's copies are spectators, and whatever the equation names is added to them. Every structure has that same count, which stay whole on the slab but are arranged anew, and its energy is taken against the layer alone, as its own search arranged it, which needn't be the lowest way. What is added can squeeze the spectators into the rest of a small cell, which can cost more than on a wide face at this coverage. Only a metal atom that is added, bare or in a complex, may bond to spectators, and not if one of its ligands is their like. Any other bond to one counts as another species, and so as another step. Whether such a layer would form, or last at a process's temperature, isn't tested here.", "the_layer_alone_in_rev-vdW-DF2": {"copies_by_their_bonds": {"C to 3 Mo": 3, "C to 5 Mo": 3, "C to 6 Mo": 2, "C to 4 Mo": 2}, "copies_under_a_slab_atom": 4, "it_rebuilds_the_face": "It moves atoms of the slab by up to about 1.5 Å."}, "known_errors": ["Against 9 binding energies of H, O and small molecules on Ru, Rh and Ir, derived from measurements, the mean absolute error was 0.33 eV (29% of the mean size) in rev-vdW-DF2, 0.49 (43%) in r²SCAN+rVV10, 0.33 (29%) in optB88-vdW and 0.29 (25%) in RPBE. In rev-vdW-DF2, all of them were too strong. RPBE's error is mostly that of NH₃ and two alkanes, which it binds too weakly or not at all. In rev-vdW-DF2, 7 differences between them of over 0.2 eV (0.61 on average) were 25% off, and 100% had the right sign. So rev-vdW-DF2 missed our pass mark (0.2 eV and 25%, with differences under 50% off and 85% right in sign). Trends between faces are barely tested. No measured case had a halogen, a precursor or a large ligand, or was on Mo or a compound.", "In all 26 whole reactions that were checked against tabulated enthalpies (of metal halides, carbonyls and RuO₄), all four methods put the way from the gaseous precursor to the film too far uphill, by a mean 1.6 to 1.9 eV a molecule (47% to 57% of the mean size). Their spread doesn't show this error, and how it's shared among the steps is unknown.", "That check is of clean faces. Among spectators only two values were checked, water's binding among O on Ru and CO's barrier to burning among O on Rh (with 0.44 of a layer, against the measured 0.5), and the mean absolute error was 0.18 eV (20% of the mean size) in rev-vdW-DF2, 0.33 (37%) in r²SCAN+rVV10, 0.18 (21%) in optB88-vdW and 0.27 (30%) in RPBE. These are too few for a pass.", "A lower arrangement may exist. A fragment that is no step's reactant has seldom had such a start.", "Of 161 random states and tops on covered faces, a search twice as long from another seed found one lower by over 0.1 eV for 29 (18%), by 1.12 eV at most, and only a higher one for 25. It found one for 1 of the 2 that had none.", "In 14 random cases with no spin in the narrower cells, VASP's r²SCAN+rVV10 gave the saddles' heights over their two ends within 0.008 eV of this program's on average (1.0% of their mean size), and 0.04 eV at worst."], "search": "The learned potential PET-MAD relaxed 56 starts, and then 32 changes to the lowest. Some were set aside, as one of the slab's atoms left its site (1 start). Another learned potential relaxed the lowest again. DFT relaxed 2 of the proposed structures.", "reaction": "Mo(solid) + HF(g) → MoF* + 0.5 H2(g)", "its_energy_eV": {"covered": {"rev-vdW-DF2": -1.75, "r²SCAN+rVV10": -1.89, "optB88-vdW": -1.67, "RPBE": -1.51, "range": "0.38 eV, 22% of their mean size (0.22 eV without RPBE)", "signs": "agree"}, "clean": {"rev-vdW-DF2": -0.33, "r²SCAN+rVV10": -0.41, "optB88-vdW": -0.49, "RPBE": -0.34}}, "rise_from_the_clean_face_eV": {"rev-vdW-DF2": -1.41, "r²SCAN+rVV10": -1.48, "optB88-vdW": -1.18, "RPBE": -1.16, "range": "0.32 eV, 24% of their mean size (0.30 eV without RPBE)", "signs": "agree"}, "in_rev-vdW-DF2": {"bonded": "Mo to 5 Mo; Mo to a spectator's C (×2)", "bonded_on_the_clean_face": "Mo to 4 Mo", "bonds_to_the_slab_Å": {"Mo1–Mo(s)": [2.73, 2.8, 2.86, 3.09, 3.19]}, "own_bonds_Å": {"Mo1–F2": 1.88}, "bader_charge_e": 0.57, "bader_charges_e": {"Mo1": 1.2, "F2": -0.63}, "work_function_eV": {"the_layer_alone": 5.08, "with_it": 5.37}, "wavenumbers_cm-1": "67 82 152 232 247 635", "to_the_nearest_spectators_Å": ["Mo1–C(l) 1.95", "Mo1–C(l) 2.04", "Mo1–C(l) 3.85"], "structure_Å": "Mo1 0.00 0.00 0.97; F2 -0.45 -0.63 2.69; Mo(s) -0.79 -1.69 -1.20; Mo(s) -2.08 0.64 -1.22; Mo(s) 1.89 -1.54 -0.40; Mo(s) 0.61 0.77 -1.57; Mo(s) 1.68 2.54 0.05; C(l) -0.64 1.64 0.13; C(l) 1.87 0.44 0.28; C(l) 0.79 -2.96 -1.36"}, "notes_on_the_results": {"doubts": ["MoF*, with the layer, moves an atom of the slab by about 1.7 Å, so it doesn't simply lie on the face as that was cut."]}, "run_times": ["a search for a fragment's layers with the learned potential PET-MAD (82 atoms): 2,179 s on 16 vCPUs (AMD EPYC).", "anneals by molecular dynamics, and relaxations with a learned potential, and not DFT (74 atoms): 106 s on one shared H100.", "relaxations with a learned potential, and not DFT, 2 runs (74 to 76 atoms): 1 to 2 s each on one shared H100.", "rev-vdW-DF2 relaxation of a slab in our DFT code, 7 runs (74 to 76 atoms): 49 to 366 s each on 16 vCPUs (AMD EPYC, Intel Xeon).", "rev-vdW-DF2 single point on a slab in our DFT code, with a search for lower electronic states, 4 runs (74 to 76 atoms): 59 to 492 s each on 16 vCPUs (AMD EPYC, Intel Xeon).", "a search for a fragment's poses with the learned potential PET-MAD (66 atoms): 68 s on 16 vCPUs (AMD EPYC).", "a search for a fragment's poses among spectators with the learned potential PET-MAD (76 atoms): 274 s on 16 vCPUs (Intel Xeon).", "r²SCAN+rVV10 single point on a slab in our DFT code, with a search for lower electronic states, 2 runs (74 to 76 atoms): 157 to 194 s each on 16 vCPUs (AMD EPYC, Intel Xeon).", "optB88-vdW single point on a slab in our DFT code, with a search for lower electronic states, 2 runs (74 to 76 atoms): 71 to 104 s each on 16 vCPUs (AMD EPYC, Intel Xeon).", "RPBE single point on a slab in our DFT code, with a search for lower electronic states, 2 runs (74 to 76 atoms): 117 to 277 s each on 16 vCPUs (Intel Xeon).", "rev-vdW-DF2 force constants of an adsorbate by finite differences in our DFT code (76 atoms): 386 s on 16 vCPUs (Intel Xeon)."]}